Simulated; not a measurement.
{"material": "ZrO2 with Ti on 12.5% of the cation sites, as a (001) film at +2% biaxial strain", "wanted": "its permittivity, stiffness and piezoelectric constants", "series": ["ZrO2 with n Ti on cation sites, in a cell of 32 formula units, as a (001) film at +2% strain: the number n changes", "Fluorite oxides with 4 Ti on cation sites, in a cell of 32 formula units, as a (001) film at +2% strain: the host changes", "ZrO2 with 4 X on cation sites, in a cell of 32 formula units, as a (001) film at +2% strain: the element X changes", "ZrO2 with 4 Ti on cation sites, in a cell of 32 formula units, as a (001) film: the strain changes"], "method": "Plane-wave PAW DFT in our DFT code, at 0 K, in a neutral periodic cell of 32 formula units, Zr28Ti4O64, with a smooth cutoff centred at 570 eV (510 in HSE06). Structures were searched with the learned potential PET-MAD, and relaxed on the forces of r²SCAN+rVV10. The cations are in one fixed quasi-random arrangement. The search for the tetragonal phase leans against forms in which Hf and Zr lose their eighth bond, so such a form can lie lower. The film is a bulk cell with no surfaces, whose plane is held at this strain from the same composition's stress-free polar phase (positive is tensile). It can stretch and shear out of that plane. The other phases are clamped to that plane, each in the lowest of the orientations that fit it best. One that wasn't found may last in an orientation that fits less well. Values in r²SCAN, PBEsol and LDA are each relaxed again in that functional, on its own lattice. Gaps are between the last filled and the first empty level on four k-points that include Γ, after a search for lower electronic states, and HSE06's are on the r²SCAN+rVV10 structures. Optical permittivities and Born charges are by perturbation theory, on k-points that our DFT code refines. The ions' harmonic response, the stiffness and the Berry phases are by finite differences on the k-point (¼, ¼, ¼).", "definitions": "Permittivities are relative and at fixed strain, stiffnesses are at fixed field, and piezoelectric constants are the proper ones. All are those of one domain, with no part from moving walls, hopping defects or a change of phase. Axes 1, 2 and 3 are x, y and z, which lie along or near each cell's a, b and c. In the polar phase a is the long axis, and c points along the polarisation as counted from the fluorite structure. The tetragonal phase has a cell like the fluorite's, and its fourfold axis is that of its largest shift, which is usually a. d33f is along the normal of the film, with the plane across it clamped. A mean is a third of the trace. Stiffnesses are the slopes of the stress in the strained state, and C13 is that of σ3. The effective polar frequency is that at which one vibration with all the Born charges' strength would give the ions' part of the permittivity. The shifts are means along axis 3, for a field or a strain along it, and linearity is tested only there. Coordinations are Hoppe's effective ones.", "known_errors": ["Mean errors of r²SCAN+rVV10 against measurements at room temperature, with marks that were set beforehand: monoclinic and polar fluorites' static permittivity, 17% on 4 values (mark 25%); bulk yttria-stabilised zirconia's static permittivity, 21% on 4 values (mark 20%) and 44% on 1 change with doping, which misses; doped tetragonal and cubic films' static permittivity, 41% on 6 values (mark 25%), which misses; yttria-stabilised zirconia's optical permittivity, 9% on 1 value (mark 10%).", "For HfO2 and its alloys alone, the sizes were off by these amounts: static permittivity −31 to +145% (8 values).", "For ZrO2 and its alloys alone, the sizes were off by these amounts: static permittivity −11 to +27% (6 values); optical permittivity +9% (1 value).", "Laboratories differ by up to about half on these permittivities. Stiffnesses, piezoelectric constants, strained films and uncompensated vacancies weren't checked against measurements.", "Against denser k-meshes, in one or two doped cells, the semilocal permittivities, stiffnesses and e33 moved by 0.2% at most, and the shears' e by under 2%, but the one k-point splits tetragonal HfO2's two equal principal values by up to 6%.", "In 16 polar cells VASP, along our DFT code's patterns of shifts, differed on average by 2.9% in the ions' part of ε33, 3.7% in e33 and 0.6% in C33.", "In 3 doped hafnias, the standard deviation between two or three quasi-random arrangements was 0 to 2% in the monoclinic phase's mean static permittivity, 1 to 5% in the polar one's, 18 to 39% in the tetragonal one's and 7 to 43% in e33.", "In 5 doped zirconias, the standard deviation between two or three quasi-random arrangements was 0 to 1% in the monoclinic phase's mean static permittivity, 1 to 10% in the polar one's, 2 to 7% in the tetragonal one's and 3 to 32% in e33."], "doubts": ["Some of these results are doubtful; see the notes after them."], "phases": {"polar orthorhombic (Pca2₁)": {"mean_static_permittivity": {"r²SCAN+rVV10": 38.7, "PBEsol": 42.7, "LDA": 32.2}, "static_permittivity_normal_to_the_film": {"r²SCAN+rVV10": 48.6, "PBEsol": 51.8, "LDA": 34.5}, "static_permittivity_11_22_33": {"r²SCAN+rVV10": [23.2, 44.5, 48.6], "PBEsol": [26.1, 50.3, 51.8], "LDA": [24.8, 37.3, 34.5]}, "mean_optical_permittivity": {"r²SCAN+rVV10": 5.19, "PBEsol": 5.69, "LDA": 5.72}, "e33_C_per_m2": {"r²SCAN+rVV10": -3.74, "PBEsol": -4.0, "LDA": -2.69}, "e31_C_per_m2": {"r²SCAN+rVV10": -5.49, "PBEsol": -6.52, "LDA": -3.62}, "e32_C_per_m2": {"r²SCAN+rVV10": -4.11, "PBEsol": -4.79, "LDA": -2.73}, "e15_C_per_m2": {"r²SCAN+rVV10": -0.52, "PBEsol": -0.54, "LDA": -0.52}, "e24_C_per_m2": {"r²SCAN+rVV10": 0.5, "PBEsol": 0.45, "LDA": 0.69}, "d33f_pm_per_V": {"r²SCAN+rVV10": -11.31, "PBEsol": -13.04, "LDA": -8.22}, "C11_C22_C33_GPa": {"r²SCAN+rVV10": [153, 324, 332], "PBEsol": [116, 290, 311], "LDA": [228, 348, 340]}, "C23_C13_C12_GPa": {"r²SCAN+rVV10": [95, 32, 29], "PBEsol": [79, 20, 1], "LDA": [107, 68, 65]}, "C44_C55_C66_GPa": {"r²SCAN+rVV10": [73, 22, 77], "PBEsol": [69, 17, 76], "LDA": [75, 54, 96]}, "gap_eV": {"r²SCAN+rVV10": 3.51, "PBEsol": 3.07, "LDA": 2.99, "HSE06": 4.78}, "lattice_constants_A": {"r²SCAN+rVV10": [5.365, 5.117, 5.019], "PBEsol": [5.346, 5.107, 5.003], "LDA": [5.289, 5.071, 4.952]}, "no_value": {"r²SCAN": "It distorted past our own limits for counting it as that phase, or changed its variant. It ended 0.32 Å rms from the pure polar phase, with 8 atoms over 0.7 Å from its sites, and 42% of the way to the monoclinic phase."}, "what_explains_them_in_r²SCAN+rVV10": {"angles_deg": [90.6, 89.6, 90.0], "volume_per_cation_site_A3": 34.45, "density_g_per_cm3": 5.679, "by_element": {"Ti": {"coordination": 5.4, "bond_A": 1.969, "bader_charge_e": 2.36, "mean_born_charge_e": 5.42, "shift_against_O_pm_per_MV_per_cm": 2.27, "shift_against_O_pm_per_percent_of_strain": -2.57}, "Zr": {"coordination": 6.3, "bond_A": 2.137, "bader_charge_e": 2.69, "mean_born_charge_e": 5.43, "shift_against_O_pm_per_MV_per_cm": 1.81, "shift_against_O_pm_per_percent_of_strain": -2.22}, "O": {"coordination": 3.1, "bond_A": 2.111, "bader_charge_e": -1.32, "mean_born_charge_e": -2.71}}, "mean_stress_in_the_plane_GPa": 5.6, "anions'_mean_polar_shift_A": 0.195, "effective_polar_frequency_per_cm": 243, "ions'_part_of_the_permittivity_33": {"linear": 43.4, "between fields of ±1 MV/cm": 43.1}, "with_the_ions_clamped": {"e33_C_per_m2": 0.53, "C33_GPa": 417}, "ions'_part_of_e33_C_per_m2": {"linear": -4.27, "between strains of ±0.5%": -4.26}}}, "tetragonal (P4₂/nmc)": {"orientation": "It has its fourfold axis in the film's plane.", "mean_static_permittivity": {"r²SCAN+rVV10": 38.8, "PBEsol": 39.3, "LDA": 37.3}, "static_permittivity_normal_to_the_film": {"r²SCAN+rVV10": 45.0, "PBEsol": 45.0, "LDA": 43.9}, "static_permittivity's_principal_values": {"r²SCAN+rVV10": [19.0, 43.9, 53.5], "PBEsol": [20.2, 42.5, 55.1], "LDA": [20.5, 41.4, 49.9]}, "mean_optical_permittivity": {"r²SCAN+rVV10": 5.12, "PBEsol": 5.58, "LDA": 5.61}, "gap_eV": {"r²SCAN+rVV10": 3.78, "PBEsol": 3.36, "LDA": 3.35, "HSE06": 5.06}, "lattice_constants_A": {"r²SCAN+rVV10": [5.365, 5.117, 5.026], "PBEsol": [5.346, 5.107, 5.024], "LDA": [5.289, 5.071, 4.975]}, "share_of_Hf_and_Zr_with_eight_bonds_of_those_that_vacancies_allow": {"r²SCAN+rVV10": 0.36, "PBEsol": 0.36, "LDA": 0.39}, "no_value": {"r²SCAN": "It relaxed to a structure nearer to the monoclinic phase. It ended 0.11 Å rms from the pure monoclinic phase, with 0 atoms over 0.7 Å from its sites, and 17% of the way to the Pbcn phase."}, "what_explains_them_in_r²SCAN+rVV10": {"angles_deg": [91.2, 87.1, 90.0], "volume_per_cation_site_A3": 34.44, "density_g_per_cm3": 5.679, "by_element": {"Ti": {"coordination": 4.6, "bond_A": 1.912, "bader_charge_e": 2.34, "mean_born_charge_e": 5.24, "shift_against_O_pm_per_MV_per_cm": 1.34}, "Zr": {"coordination": 6.1, "bond_A": 2.132, "bader_charge_e": 2.69, "mean_born_charge_e": 5.41, "shift_against_O_pm_per_MV_per_cm": 1.77}, "O": {"coordination": 2.9, "bond_A": 2.097, "bader_charge_e": -1.32, "mean_born_charge_e": -2.69}}, "mean_stress_in_the_plane_GPa": 4.5, "anions'_mean_tetragonal_shift_along_a_b_c_A": [0.38, 0.0, 0.02], "effective_polar_frequency_per_cm": 241, "ions'_part_of_the_permittivity_33": {"linear": 39.7, "between fields of ±1 MV/cm": 40.4}}}, "monoclinic (P2₁/c)": {"orientation": "It has its long axis (when stress-free) in the film's plane and its twofold axis in the film's plane.", "mean_static_permittivity": {"r²SCAN+rVV10": 22.1, "r²SCAN": 22.9, "PBEsol": 22.6, "LDA": 21.2}, "static_permittivity_normal_to_the_film": {"r²SCAN+rVV10": 25.8, "r²SCAN": 26.9, "PBEsol": 26.4, "LDA": 24.7}, "static_permittivity's_principal_values": {"r²SCAN+rVV10": [17.4, 22.8, 26.0], "r²SCAN": [17.8, 23.8, 27.2], "PBEsol": [18.1, 23.0, 26.5], "LDA": [17.2, 21.7, 24.7]}, "mean_optical_permittivity": {"r²SCAN+rVV10": 5.07, "r²SCAN": 5.04, "PBEsol": 5.52, "LDA": 5.52}, "gap_eV": {"r²SCAN+rVV10": 3.4, "r²SCAN": 3.42, "PBEsol": 2.99, "LDA": 2.97, "HSE06": 4.63}, "lattice_constants_A": {"r²SCAN+rVV10": [5.365, 5.117, 5.11], "r²SCAN": [5.401, 5.13, 5.117], "PBEsol": [5.346, 5.107, 5.105], "LDA": [5.289, 5.071, 5.069]}, "what_explains_them_in_r²SCAN+rVV10": {"angles_deg": [90.0, 99.5, 90.0], "volume_per_cation_site_A3": 34.59, "density_g_per_cm3": 5.654, "by_element": {"Ti": {"coordination": 5.7, "bond_A": 2.002, "bader_charge_e": 2.35, "mean_born_charge_e": 5.2, "shift_against_O_pm_per_MV_per_cm": 1.19}, "Zr": {"coordination": 6.6, "bond_A": 2.134, "bader_charge_e": 2.68, "mean_born_charge_e": 5.34, "shift_against_O_pm_per_MV_per_cm": 0.71}, "O": {"coordination": 3.3, "bond_A": 2.119, "bader_charge_e": -1.32, "mean_born_charge_e": -2.66}}, "mean_stress_in_the_plane_GPa": 0.3, "effective_polar_frequency_per_cm": 336, "ions'_part_of_the_permittivity_33": {"linear": 20.6, "between fields of ±1 MV/cm": 20.7}}}}, "changes": {"from": "ZrO2 with Ti on 12.5% of the cation sites, as a (001) film at 0% biaxial strain", "the polar phase's static permittivity normal to the film": {"r²SCAN+rVV10": 12.3, "PBEsol": 15.9, "LDA": 4.3, "methods_agree_on_the_sign": "yes"}, "the polar phase's e33, in C/m²": {"r²SCAN+rVV10": -0.87, "PBEsol": -1.44, "LDA": -0.47, "methods_agree_on_the_sign": "yes"}, "the polar phase's d33 with its plane clamped, in pm/V": {"r²SCAN+rVV10": -2.5, "PBEsol": -4.95, "LDA": -1.94, "methods_agree_on_the_sign": "yes"}, "the tetragonal phase's static permittivity normal to the film, with its fourfold axis in the film's plane": {"r²SCAN+rVV10": -20.8, "PBEsol": -10.3, "LDA": -26.2, "methods_agree_on_the_sign": "yes", "note": "In at least one method the other case's tetragonal cell is far from its pure phase."}}, "r²SCAN+rVV10_structure_of_the_polar_phase": {"cell_A": [[10.73, 0.0, 0.0], [0.0, 10.234, 0.0], [0.065, -0.113, 10.037]], "fractional_positions": {"Ti": "0.9724 0.0052 0.9927; 0.7793 0.4980 0.7395; 0.4716 0.4993 0.4870; 0.5297 0.2453 0.2532", "Zr": "0.9822 0.9925 0.5045; 0.0137 0.7645 0.7611; 0.0183 0.7631 0.2494; 0.9842 0.4941 0.9978; 0.9919 0.5004 0.4985; 0.0132 0.2591 0.7492; 0.0079 0.2533 0.2483; 0.7579 0.9895 0.7508; 0.7675 0.9937 0.2456; 0.7312 0.7437 0.9872; 0.7371 0.7547 0.4985; 0.7666 0.4970 0.2527; 0.7339 0.2625 0.0020; 0.7374 0.2620 0.5073; 0.4925 0.9921 0.9928; 0.4882 0.9965 0.5029; 0.5042 0.7397 0.7386; 0.5181 0.7583 0.2498; 0.4816 0.4822 0.0178; 0.5148 0.2620 0.7532; 0.2648 0.9963 0.7562; 0.2698 0.9936 0.2480; 0.2419 0.7516 0.0023; 0.2347 0.7622 0.5057; 0.2675 0.4939 0.7530; 0.2563 0.4897 0.2550; 0.2358 0.2501 0.0021; 0.2335 0.2532 0.4963", "O": "0.8530 0.8621 0.8772; 0.8878 0.8581 0.6268; 0.8594 0.8599 0.3735; 0.9114 0.8804 0.1243; 0.9259 0.5995 0.8288; 0.8190 0.5924 0.5799; 0.9298 0.6001 0.3299; 0.8217 0.5978 0.0812; 0.8511 0.3667 0.8685; 0.9023 0.3669 0.6220; 0.8544 0.3628 0.3741; 0.8902 0.3597 0.1211; 0.9266 0.0960 0.8324; 0.8193 0.0986 0.5857; 0.9264 0.0973 0.3343; 0.8207 0.0997 0.0771; 0.6017 0.8699 0.8675; 0.6378 0.8843 0.6200; 0.6114 0.8978 0.3695; 0.6530 0.8833 0.1170; 0.6803 0.6325 0.8147; 0.5660 0.6407 0.5653; 0.6812 0.6585 0.3257; 0.5721 0.6477 0.0792; 0.5958 0.3722 0.8989; 0.6667 0.3798 0.6585; 0.5922 0.3878 0.3987; 0.6407 0.3861 0.1429; 0.6714 0.1389 0.8452; 0.5751 0.1541 0.5840; 0.6800 0.1618 0.3275; 0.5700 0.1508 0.0959; 0.3548 0.8615 0.8756; 0.3902 0.8647 0.6257; 0.3631 0.8662 0.3756; 0.4057 0.8628 0.1231; 0.4263 0.5955 0.8436; 0.3259 0.6093 0.5909; 0.4293 0.5979 0.3321; 0.3190 0.5903 0.0866; 0.3541 0.3592 0.8835; 0.4089 0.3799 0.6319; 0.3418 0.3844 0.3975; 0.3944 0.3492 0.1467; 0.4291 0.0969 0.8285; 0.3224 0.0989 0.5796; 0.4331 0.1168 0.3319; 0.3198 0.0878 0.0714; 0.0995 0.8984 0.8953; 0.1379 0.8935 0.6366; 0.1102 0.8934 0.3836; 0.1635 0.8678 0.1438; 0.1764 0.6578 0.8300; 0.0703 0.6599 0.5849; 0.1768 0.6510 0.3405; 0.0714 0.6490 0.0813; 0.1060 0.3918 0.8737; 0.1491 0.3905 0.6239; 0.1004 0.3851 0.3726; 0.1389 0.3803 0.1248; 0.1787 0.1595 0.8245; 0.0688 0.1551 0.5767; 0.1794 0.1561 0.3208; 0.0654 0.1365 0.0734"}}, "notes_on_the_results": {"doubts": ["In r²SCAN+rVV10 the polar cell lies 25% of the way from the pure phase to the tetragonal phase, so its piezoelectric constants can be far from an undistorted one's.", "The polar phase's softest strain has a modulus of 20 GPa in r²SCAN+rVV10, 15 GPa in PBEsol and 50 GPa in LDA, so the constants d that involve it are uncertain.", "In every method the tetragonal cell has distorted with the cell's own period, and only 36 to 39% of the Hf and Zr that could have eight bonds keep them. That can halve its permittivity."]}, "run_times": ["one phase's search with PET-MAD, and its r²SCAN+rVV10 relaxations in our DFT code, 3 runs (96 atoms): 205 to 530 s each on 4 vCPUs (AMD EPYC).", "one phase's search with PET-MAD, and its r²SCAN+rVV10 relaxations in our DFT code, 3 runs (96 atoms): 199 to 430 s each on 8 vCPUs (AMD EPYC, Intel Xeon).", "one phase's r²SCAN+rVV10 relaxations in our DFT code as a clamped film, with starts and steps from PET-MAD, 3 runs (96 atoms): 174 to 405 s each on 8 vCPUs (Intel Xeon).", "r²SCAN+rVV10 relaxations and responses to fields and strains, for 3 phases, in our DFT code (96 atoms): 2,435 s on 16 vCPUs (AMD EPYC).", "the phases relaxed again in r²SCAN, in our DFT code, with steps from PET-MAD (96 atoms): 286 s on 8 vCPUs (AMD EPYC).", "r²SCAN relaxations and responses to fields and strains, for 1 phase, in our DFT code (96 atoms): 448 s on 16 vCPUs (AMD EPYC).", "the phases relaxed again in PBEsol, in our DFT code, with steps from PET-MAD (96 atoms): 196 s on 8 vCPUs (Intel Xeon).", "PBEsol relaxations and responses to fields and strains, for 3 phases, in our DFT code (96 atoms): 1,972 s on 16 vCPUs (AMD EPYC).", "the phases relaxed again in LDA, in our DFT code, with steps from PET-MAD (96 atoms): 460 s on 8 vCPUs (Intel Xeon).", "LDA relaxations and responses to fields and strains, for 3 phases, in our DFT code (96 atoms): 957 s on 16 vCPUs (AMD EPYC).", "HSE06 single points in our DFT code, with a search for lower electronic states (96 atoms): 24 s on one H100."]}